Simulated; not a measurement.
{"formula": "ZrTi3N4", "space_group": "Pm-3m", "property": "surface energy and work function", "of": {"face": "(2 1 0)", "terminations": ["Ti2N2, with ZrTiN2 at 0.97 Å beneath it as cut", "ZrTiN2, with Ti2N2 at 0.97 Å beneath it as cut"]}, "method": {"name": "r²SCAN on a slab", "program": "dft", "known_error": "In our r²SCAN tests, work functions were 0.2 eV too low on average and up to 0.7 (37 faces of 16 crystals), and five elements' mean surface energies within 21% of measurement; compounds' are untested."}, "notes": ["The surface stress is rough: in our test on one face of a metal, it went from 0.8 to 1.9 N/m with the mesh and the thickness.", "The cut breaks 23.7 Ti–Ti (3.07 Å), 23.7 Zr–Ti (3.07 Å), 21.3 Ti–N (2.17 Å) and 7.1 Zr–N (2.17 Å) bonds per nm², for the two new faces together.", "The slab's two sides differ, so its energy and stress are their means, and any pair of numbers is in the order of the terminations.", "The slab is bare and stoichiometric. A learned potential (PET-OMat) chose its cut and starting positions, from which r²SCAN relaxed it, with its middle held. A reconstruction may have been missed, and no other thickness was tried."], "structure": {"cell": {"a": 4.343}, "sites": [["Zr", "1a", 0, 0, 0], ["Ti", "3c", 0, 0.5, 0.5], ["N", "1b", 0.5, 0.5, 0.5], ["N", "3d", 0.5, 0, 0]], "relaxed_in": "r²SCAN", "starting_structure": "an ordered model of a disordered alloy, made by putting other elements into a structure from the Materials Project or the Crystallography Open Database and relaxing it with the learned potential PET-OMat", "slab": {"atoms": 48, "thickness_A": 11.7, "surface_cell": {"a": 4.34, "b": 9.71, "gamma": 90.0}}}, "values": {"mean_surface_energy_J_per_m2": 2.12, "work_function_eV": [2.79, 2.37], "mean_tensile_surface_stress_averaged_over_directions_N_per_m": 1.5, "outer_atoms_move_out_from_slab_middle_A": [{"Ti": -0.26, "N": -0.08}, {"Zr": -0.06, "N": -0.01, "Ti": -0.23}]}, "ground_state": {"method": "r²SCAN", "program": "dft", "energy_above_hull_meV_per_atom": 74, "magnetic_order": "none"}, "run_times": {"this_property": ["The learned potential PET-OMat, first guess at the structure, which DFT may not use (8 atoms): 8 s on 4 vCPUs (Intel Xeon).", "The learned potential PET-OMat, screening and relaxations of candidate slabs, 3 runs (at most 112 atoms): from 25 s to 47 s (both of those: 1 face) on 16 vCPUs, summing to 1.9 min.", "r²SCAN relaxation in a fixed cell, 3 runs (cell with vacuum): from 11 s (24 atoms, 81 k-points, 5 steps) to 68 s (48 atoms, 36 k-points, 7 steps) on 16 vCPUs (AMD EPYC), summing to 2.1 min.", "r²SCAN single point, 3 runs (cell with vacuum): from 12 s (24 atoms, 169 k-points) to 65 s (48 atoms, 78 k-points) on 16 vCPUs (AMD EPYC), summing to 2.0 min.", "r²SCAN single point, 3 runs (8 atoms): from 9 s (2,535 k-points) to 24 s (2,652 k-points) on 4 vCPUs (AMD EPYC), summing to 56 s.", "Together these used 1.7 vCPU-hours.", "These runs were for 3 cuts of its faces together."]}}